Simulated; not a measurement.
{"reaction": "[Sn(H₂O)₅]²⁺ + NH₃ ⇌ [Sn(NH₃)(H₂O)₄]²⁺ + H₂O", "what": "Binding of NH₃, to give Sn(II) with 1 × ammonia, at a net charge of +2", "ligand": {"name": "ammonia", "as_a_neutral_molecule": "NH₃", "SMILES_without_its_movable_protons,_and_with_its_donors_numbered": "[NH3:1]"}, "about": "An equilibrium in water at 25 °C and infinite dilution, of the sort that decides what wet etches, cleans and polishes dissolve and keep in solution. A complex here has one central atom, and is given in its lowest form found, with whatever number of bound waters that has. Ions and ligands are crossed to fill series, so many of these species would really precipitate, polymerise or react further, or form too slowly to be seen, and none of that is considered.", "series": ["Binding of NH₃, to give M(II) with 1 × ammonia, at a net charge of +2", "Binding of L, with a charge of 0, to give Sn(II) with 1 × L, at a net charge of +2", "Binding of NH₃, to give Sn(II) with n × ammonia, at a net charge of +2"], "method": {"solvent": "There are two models of the water, both inside a continuum. The fuller one gives each solute 12 explicit outer waters, beyond any that are bound to its centre. The other has no outer waters. The continuum has no hydrogen bonds, and hydrates small or highly charged ions too weakly, so without outer waters a reaction that neutralises charge is often too favourable by many powers of ten.", "structures": "The learned potential OrbMol-v2, with a cheap continuum and corrections from DFT, searched the number of bound waters, the donors, the protons' places, the shape and the conformation. The lowest forms were then relaxed in B3LYP-D4 by PySCF, in C-PCM water with SMD's radii, with def2-SVP on H to F, def2-TZVP on heavier atoms (less the main groups' f functions), and diffuse functions on N, chalcogens and halogens. They were ranked by their free energy in ωB97M-V, the main method, less 8 kJ/mol for each bound water, which is our estimate of its gain from outer waters. The lowest was given outer waters, as were any close second and any likely form with one or two more bound waters, which may last only among outer ones. The lowest of those was then taken, by that method and the potential's vibrations, or by DFT's own where those were in doubt. It's used in every method. The model with no outer waters uses the form from which that cluster was begun, which needn't be its own lowest. Except under its clusters, a species is described below as it is with no outer waters.", "outer_waters": "The learned potential searched about 250 arrangements of the outer waters on that form, and B3LYP-D4 relaxed the whole of the likeliest cluster in which the solute keeps its protons and ligands. Its vibrations are from one-sided differences of DFT's forces, less the potential's estimate of their anharmonic error. A solute X has the chemical potential of X(H₂O)₁₂, less that of (H₂O)₁₂ at a twelfth of the liquid's concentration. One minimum so stands for the liquid's many arrangements. Bound waters may come off as it relaxes, which leaves more than 12 outer ones, and those further ones are subtracted at water's own chemical potential. The solute's conformation isn't searched again among the waters, so it may keep an inner hydrogen bond that they would really open. A free ligand, or an ion with only water's ligands, usually has the mean of two or three independent searches. Any CCSD(T) value with outer waters is ωB97M-V's, plus what CCSD(T) changes in the reaction without them, in which each proton is for this counted as H₃O⁺ less H₂O. There is none if a species has another form among the waters.", "free_energies": "All methods share the terms for nuclear motion: a rigid rotor with B3LYP-D4's unscaled harmonic vibrations, from differences of its forces, with Grimme's free-rotor entropy for modes under about 100 cm⁻¹. Small imaginary wavenumbers, which waters' nearly free turns often give, count as real. The terms include the spin's multiplicity and the symmetry number, which for a complex and its clusters is that of its donors on the nearest ideal polyhedron, halved if it's chiral and its ligand isn't. A linear complex has the whole molecule's, if that is larger. Other forms, conformers and orbital degeneracy aren't counted. Solutes are at 1 mol/L, and water is the pure liquid.", "further_searches": "The outer waters of [Sn(H₂O)₅]²⁺ were searched three more times than usual, since its first result was in doubt, and it has the mean of the clusters that are given below.", "energies": "Final energies are single points by PySCF, in the def2-TZVPD basis with density fitting, in SMD's continuum of water at 25 °C, with SMD18's radii for Br and I and at least 2 Å for each metal. Elements past Kr have def2's scalar-relativistic core potentials, and there is no other relativity, no spin–orbit coupling and no counterpoise correction. The second continuum is C-PCM, with 1.2 times the van der Waals radii (1.32 Å for H, and at least 2.4 Å for metals) and no surface tensions. The values in a vacuum are on the same structures. There most ions with two or more negative charges don't bind their last electrons, which only the basis holds in. CCSD(T) is a composite estimate of its basis limit in a vacuum, with ωB97M-V's solvation energy added: Hartree–Fock in quadruple zeta, MP2's correlation extrapolated from triple and quadruple zeta (both by PySCF), and Psi4's DLPNO-CCSD(T) less its local MP2 in triple zeta, with its normal cut-offs, but for a tight one on pairs and looser ones on triples. The bases are jun-cc-pV(n+d)Z for H, B to F and Al to Cl, cc-pwCVnZ for the d block, and aug-cc-pwCVnZ less its highest diffuse shell for the heavier p block, with core potentials from Cu on. The d block's outer cores and the heavier p block's d shells are correlated, and other cores are frozen. On 14 small reactions of ours, the local approximation was 0.014 eV (0.6% of their mean size) from canonical CCSD(T) on average, and at most 0.04 eV (3%), and bound every complex a little too weakly.", "water": "With outer waters, a water molecule's chemical potential is the step from (H₂O)₁₂ to (H₂O)₁₃, by the means of about 16 searches of each. Without them, it's that of one molecule in the continuum, at 55.34 mol/L.", "properties": "Charges, spins and Wiberg's bond orders are of ωB97M-V's orbitals in SMD, in intrinsic atomic orbitals that are built on the free atoms' Hartree–Fock orbitals. The frontier levels are that calculation's too, where the lowest empty one is often a diffuse state, and the dipole is about the centre of mass.", "tests": "Of 464 species that were searched again with twice the starts, 13 came out over 14 kJ/mol lower with outer waters, which is 2.5 powers of ten in a constant, and 13 as much higher. The largest fall was 25 kJ/mol. Of 925 searches of outer waters on ions that had several, 1 ended over 25 kJ/mol above their middle one, or the lower of two. Such a stray is left out, but wouldn't be noticed in a complex with a ligand, which nearly always has only one. In 189 reactions with no outer waters, ωB97M-V/def2-QZVPPD was 2.9 kJ/mol from the main method on average (4.2% of their free energies' mean size). In 189 reactions with no outer waters, ωB97M-V by Psi4 was 0.9 kJ/mol from the main method on average (1.3% of their free energies' mean size).", "runs": "The runs below include those on rival forms, whose warnings needn't apply to the forms that are used."}, "results": [{"model": "with 12 outer waters", "equation": "[Sn(H₂O)₅]²⁺ + NH₃ ⇌ [Sn(NH₃)(H₂O)₄]²⁺ + H₂O", "known_error": "Against 553 binding constants that were measured, or follow from measured constants, ωB97M-V's values with 12 outer waters were 2.5 powers of ten off on average (50% of their mean size), with a mean error of +1.8. The other methods' average misses were: PBE0-D3(BJ) 3.3, r²SCAN-D4 2.9, CCSD(T) 2.5 (on 131). Between like-charged cases that differ only in the ion or the ligand, the 2741 changes were off by 67% of their measured mean size, and 92% of the 1754 of a power of ten or more had the right sign. Within one oxidation state, the 2708 changes were off by 67% of their measured mean size, and 92% of the 1736 of a power of ten or more had the right sign. The check of ωB97M-V, whose marks were 2 powers of ten, 50% and 85%, was missed. For the 270 with a ligand that we class, like this one, as binding by one donor, the mean error was +0.3, with a standard deviation of 1.9. For the 78 with this case's charges, the mean error was +2.4, with a standard deviation of 1.8. For the 15 with this ion, the mean error was +0.1, with a standard deviation of 3.9. For the 23 with this ligand, the mean error was +1.3, with a standard deviation of 1.1.", "scatter": "Independent searches of one solute's outer waters scatter by about 6 kJ/mol, which here is a standard deviation of about 1.3 in the value.", "log₁₀ K of binding": {"ωB97M-V": 4.8, "PBE0-D3(BJ)": 5.2, "r²SCAN-D4": 4.5, "CCSD(T)": 5.2}, "agreement": "The 4 methods agree in sign, and span 0.7, or 15% of ωB97M-V's value. They share the structures and the model of the water, whose errors aren't in that spread."}, {"model": "with no outer waters", "equation": "[Sn(H₂O)₅]²⁺ + NH₃ ⇌ [Sn(NH₃)(H₂O)₄]²⁺ + H₂O", "known_error": "Against 553 binding constants that were measured, or follow from measured constants, ωB97M-V's values with no outer waters were 9.3 powers of ten off on average (185% of their mean size), with a mean error of +9.3. The other methods' average misses were: PBE0-D3(BJ) 10.0, r²SCAN-D4 10.1, LC-ωPBE-D3(BJ) 10.4, CCSD(T) 9.1 (on 188). Between like-charged cases that differ only in the ion or the ligand, the 2741 changes were off by 121% of their measured mean size, and 93% of the 1754 of a power of ten or more had the right sign. Within one oxidation state, the 2708 changes were off by 120% of their measured mean size, and 93% of the 1736 of a power of ten or more had the right sign. The check of ωB97M-V, whose marks were 2 powers of ten, 50% and 85%, was missed. For the 270 with a ligand that we class, like this one, as binding by one donor, the mean error was +6.9, with a standard deviation of 5.1. For the 78 with this case's charges, the mean error was +4.3, with a standard deviation of 3.5. For the 15 with this ion, the mean error was +10.8, with a standard deviation of 7.8. For the 23 with this ligand, the mean error was +3.0, with a standard deviation of 1.5.", "log₁₀ K of binding": {"ωB97M-V": 5.8, "PBE0-D3(BJ)": 6.6, "r²SCAN-D4": 6.1, "LC-ωPBE-D3(BJ)": 7.0, "CCSD(T)": 6.2}, "agreement": "The 5 methods agree in sign, and span 1.2, or 21% of ωB97M-V's value. They share the structures and the model of the water, whose errors aren't in that spread.", "in_another_continuum": {"ωB97M-V in C-PCM": 7.1}}], "free_energy's_parts_kJ_per_mol": {"ωB97M-V energy in a vacuum": -59.3, "ωB97M-V SMD solvation": 12.5, "B3LYP-D4 nuclear motion, with spin and symmetry": 13.7, "total with no outer waters": -33.1, "ωB97M-V change to the model with outer waters": 5.9, "total with 12 outer waters": -27.2}, "species": [{"species": "[Sn(H₂O)₅]²⁺", "spin": "singlet", "coordination_number": 5, "shape": "irregular, and nearest to square pyramidal", "bonds_to_the_centre": [{"donor": "H₂O", "B3LYP-D4_lengths_Å": [2.319, 2.481, 2.482, 2.491, 2.507], "ωB97M-V_bond_orders": [0.33, 0.26, 0.25, 0.25, 0.25]}], "ωB97M-V_charges_e": {"Sn": 1.26, "H₂O, on average": 0.15}, "most_positive_proton": {"on": "O", "ωB97M-V_charge_e": 0.44, "B3LYP-D4_bond_length_Å": 0.973}, "ωB97M-V_levels_eV": {"highest filled": -10.221, "lowest empty": 0.489}, "ωB97M-V_dipole_D": 5.11, "ωB97M-V_SMD_solvation_energy_kJ_per_mol": -917.5, "CCSD_T1_diagnostic": 0.0118, "B3LYP-D4_zero_point_energy_kJ_per_mol": 315.7, "symmetry_number": 4, "searched": {"relaxations by the learned potential": 264, "constitutions ranked by DFT": 10, "forms that DFT began to relax": 6}, "other_forms": [{"form": "[Sn(H₂O)₆]²⁺", "spin": "singlet", "shape": "pentagonal pyramidal", "donors": {"H₂O": 6}, "free_energy_above_it_with_no_outer_waters_kJ_per_mol": {"ωB97M-V": 6.6, "PBE0-D3(BJ)": 8.4, "r²SCAN-D4": 5.4, "LC-ωPBE-D3(BJ)": 10.0}}, {"form": "[Sn(H₂O)₄]²⁺", "spin": "singlet", "shape": "seesaw", "donors": {"H₂O": 4}, "free_energy_above_it_with_no_outer_waters_kJ_per_mol": {"ωB97M-V": 3.4, "PBE0-D3(BJ)": 4.0, "r²SCAN-D4": 6.8, "LC-ωPBE-D3(BJ)": -0.4}}], "forms_compared_with_outer_waters": {"about": "Each is from its own search, and as DFT left it. Their free energies are by ωB97M-V and the learned potential's vibrations, and are unsure by about 10 kJ/mol. ", "forms": [{"form": "[Sn(H₂O)₅]²⁺", "spin": "singlet", "shape": "square pyramidal", "donors": {"H₂O": 5}, "free_energy_kJ_per_mol": 0}, {"form": "[Sn(H₂O)₆]²⁺", "spin": "singlet", "shape": "pentagonal pyramidal", "donors": {"H₂O": 6}}]}, "its_clusters_with_outer_waters": [{"hydrogen_bonds_given_to_the_outer_waters": 8, "hydrogen_bonds_taken_from_them": 2, "ωB97M-V_charge_on_them_e": 0.56, "B3LYP-D4_bonds_to_the_centre_Å": {"H₂O": [2.218, 2.295, 2.387, 2.653, 2.821]}, "ωB97M-V_chemical_potential_less_that_with_no_outer_waters_kJ_per_mol": -32.2}, {"hydrogen_bonds_given_to_the_outer_waters": 9, "hydrogen_bonds_taken_from_them": 3, "ωB97M-V_charge_on_them_e": 0.55, "B3LYP-D4_bonds_to_the_centre_Å": {"H₂O": [2.281, 2.332, 2.442, 2.587, 2.758]}, "ωB97M-V_chemical_potential_less_that_with_no_outer_waters_kJ_per_mol": -6.0}, {"hydrogen_bonds_given_to_the_outer_waters": 9, "hydrogen_bonds_taken_from_them": 2, "ωB97M-V_charge_on_them_e": 0.58, "B3LYP-D4_bonds_to_the_centre_Å": {"H₂O": [2.224, 2.322, 2.39, 2.698, 2.752]}, "ωB97M-V_chemical_potential_less_that_with_no_outer_waters_kJ_per_mol": -17.1}, {"hydrogen_bonds_given_to_the_outer_waters": 10, "hydrogen_bonds_taken_from_them": 2, "ωB97M-V_charge_on_them_e": 0.6, "B3LYP-D4_bonds_to_the_centre_Å": {"H₂O": [2.259, 2.321, 2.441, 2.565, 2.777]}, "ωB97M-V_chemical_potential_less_that_with_no_outer_waters_kJ_per_mol": -20.9}, {"hydrogen_bonds_given_to_the_outer_waters": 10, "hydrogen_bonds_taken_from_them": 2, "ωB97M-V_charge_on_them_e": 0.63, "B3LYP-D4_bonds_to_the_centre_Å": {"H₂O": [2.229, 2.364, 2.514, 2.525, 2.742]}, "ωB97M-V_chemical_potential_less_that_with_no_outer_waters_kJ_per_mol": -21.6}]}, {"species": "NH₃", "spin": "singlet", "most_positive_proton": {"on": "N", "ωB97M-V_charge_e": 0.304, "B3LYP-D4_bond_length_Å": 1.023}, "ωB97M-V_most_negative_donor's_charge_e": -0.91, "ωB97M-V_levels_eV": {"highest filled": -10.225, "lowest empty": 1.528}, "ωB97M-V_dipole_D": 2.06, "ωB97M-V_SMD_solvation_energy_kJ_per_mol": -13.8, "CCSD_T1_diagnostic": 0.0081, "B3LYP-D4_zero_point_energy_kJ_per_mol": 88.7, "symmetry_number": 3, "searched": {"relaxations by the learned potential": 88, "constitutions ranked by DFT": 1, "forms that DFT began to relax": 1}, "its_clusters_with_outer_waters": [{"hydrogen_bonds_given_to_the_outer_waters": 0, "hydrogen_bonds_taken_from_them": 1, "ωB97M-V_charge_on_them_e": -0.11, "ωB97M-V_chemical_potential_less_that_with_no_outer_waters_kJ_per_mol": 13.4}, {"hydrogen_bonds_given_to_the_outer_waters": 0, "hydrogen_bonds_taken_from_them": 1, "ωB97M-V_charge_on_them_e": -0.12, "ωB97M-V_chemical_potential_less_that_with_no_outer_waters_kJ_per_mol": 7.4}, {"hydrogen_bonds_given_to_the_outer_waters": 1, "hydrogen_bonds_taken_from_them": 1, "ωB97M-V_charge_on_them_e": -0.1, "ωB97M-V_chemical_potential_less_that_with_no_outer_waters_kJ_per_mol": 12.0}]}, {"species": "[Sn(NH₃)(H₂O)₄]²⁺", "spin": "singlet", "coordination_number": 5, "shape": "irregular, and nearest to square pyramidal", "bonds_to_the_centre": [{"donor": "NH₃", "B3LYP-D4_lengths_Å": [2.301], "ωB97M-V_bond_orders": [0.48]}, {"donor": "H₂O", "B3LYP-D4_lengths_Å": [2.45, 2.45, 2.6, 2.607], "ωB97M-V_bond_orders": [0.27, 0.27, 0.2, 0.2]}], "ωB97M-V_charges_e": {"Sn": 1.2, "NH₃": 0.28, "H₂O, on average": 0.13}, "most_positive_proton": {"on": "O", "ωB97M-V_charge_e": 0.435, "B3LYP-D4_bond_length_Å": 0.973}, "ωB97M-V_levels_eV": {"highest filled": -9.961, "lowest empty": 0.548}, "ωB97M-V_dipole_D": 5.09, "ωB97M-V_SMD_solvation_energy_kJ_per_mol": -888.0, "CCSD_T1_diagnostic": 0.0115, "B3LYP-D4_zero_point_energy_kJ_per_mol": 351.4, "symmetry_number": 4, "searched": {"relaxations by the learned potential": 264, "constitutions ranked by DFT": 10, "forms that DFT began to relax": 6}, "other_forms": [{"form": "[Sn(NH₃)(H₂O)₅]²⁺", "spin": "singlet", "shape": "pentagonal pyramidal", "donors": {"NH₃": 1, "H₂O": 5}, "free_energy_above_it_with_no_outer_waters_kJ_per_mol": {"ωB97M-V": 3.9, "PBE0-D3(BJ)": 6.2, "r²SCAN-D4": 2.6, "LC-ωPBE-D3(BJ)": 7.6}}, {"form": "[Sn(NH₃)(H₂O)₃]²⁺", "spin": "singlet", "shape": "seesaw", "donors": {"NH₃": 1, "H₂O": 3}, "free_energy_above_it_with_no_outer_waters_kJ_per_mol": {"ωB97M-V": -2.7, "PBE0-D3(BJ)": -2.3, "r²SCAN-D4": -0.5, "LC-ωPBE-D3(BJ)": -5.7}}], "B3LYP-D4_harmonic_wavenumbers_cm⁻¹": "22 38 70 80 87 97 104 117 127 131 143 157 176 178 210 253 349 366 369 436 457 460 469 544 570 635 649 1229 1570 1570 1572 1577 1581 1582 3438 3551 3559 3732 3733 3744 3745 3810 3810 3823 3824", "B3LYP-D4_atoms_Å": "Sn 0.000 0.000 0.000; N 1.054 0.175 2.038; H 1.299 -0.747 2.412; H 0.460 0.639 2.733; H 1.920 0.720 1.966; O 2.291 0.255 -0.828; O 1.023 -2.218 0.184; O 0.432 2.547 0.352; O -1.526 -1.246 1.696; H 2.943 -0.340 -0.419; H 2.648 1.152 -0.707; H 1.235 -2.619 -0.676; H 0.440 -2.857 0.629; H 0.042 3.070 -0.368; H 0.036 2.908 1.163; H -2.324 -1.588 1.260; H -1.859 -0.687 2.418", "forms_compared_with_outer_waters": {"about": "Each is from its own search, and as DFT left it. Their free energies are by ωB97M-V and B3LYP-D4's vibrations, since the learned potential's were in doubt here.", "forms": [{"form": "[Sn(NH₃)(H₂O)₄]²⁺", "spin": "singlet", "shape": "square pyramidal", "donors": {"NH₃": 1, "H₂O": 4}, "free_energy_kJ_per_mol": 0}, {"form": "[Sn(NH₃)(H₂O)₅]²⁺", "spin": "singlet", "shape": "pentagonal pyramidal", "donors": {"NH₃": 1, "H₂O": 5}, "free_energy_kJ_per_mol": 12}]}, "its_clusters_with_outer_waters": [{"hydrogen_bonds_given_to_the_outer_waters": 6, "hydrogen_bonds_taken_from_them": 2, "ωB97M-V_charge_on_them_e": 0.4, "B3LYP-D4_bonds_to_the_centre_Å": {"NH₃": [2.307], "H₂O": [2.323, 2.397, 2.621, 2.771]}, "ωB97M-V_chemical_potential_less_that_with_no_outer_waters_kJ_per_mol": -11.8}], "the_first_cluster's_B3LYP-D4_atoms_Å": "Sn 0.000 0.000 0.000; N 0.777 0.109 2.169; H 0.760 -0.804 2.628; H 0.179 0.739 2.711; H 1.731 0.469 2.230; O 2.188 0.375 -0.685; O 0.903 -2.219 0.060; O 0.282 2.528 0.633; O -1.727 -1.316 1.722; H 2.879 0.507 0.018; H 2.254 1.159 -1.303; H 1.542 -2.347 -0.659; H 1.364 -2.543 0.901; H 0.365 3.258 -0.024; H -0.362 2.811 1.326; H -2.458 -1.725 1.234; H -2.136 -0.579 2.254; O 2.262 2.428 -2.387; H 1.877 3.232 -1.960; H 3.156 2.685 -2.658; O 2.622 3.043 1.974; H 2.900 3.905 1.585; H 1.805 2.812 1.464; O 3.826 -1.215 3.138; H 3.890 -0.457 2.510; H 3.593 -0.815 3.990; O -0.446 -2.965 3.541; H -0.506 -2.517 4.398; H -0.951 -2.391 2.916; O 1.107 3.161 4.276; H 1.299 2.373 4.807; H 1.749 3.130 3.524; O -1.205 2.995 2.862; H -0.412 3.072 3.458; H -1.719 3.804 2.999; O 3.983 0.836 1.281; H 4.890 1.007 0.985; H 3.614 1.715 1.568; O 1.996 -3.096 2.275; H 2.617 -2.414 2.628; H 1.193 -3.065 2.849; O 3.127 5.394 0.606; H 3.993 5.446 0.128; H 3.030 6.239 1.070; O 1.120 4.519 -1.038; H 1.813 4.948 -0.474; H 0.659 5.236 -1.499; O 5.508 5.491 -0.728; H 5.405 5.421 -1.691; H 6.100 4.759 -0.494; O -2.697 0.717 3.192; H -2.691 0.496 4.136; H -2.150 1.538 3.115"}], "run_times": ["a search by a learned potential (OrbMol-v2, with a cheap continuum), with single points by B3LYP-D4 in C-PCM water in PySCF, 4 runs (3 to 20 atoms): 18 to 232 s each on 8 vCPUs (AMD EPYC, Intel Xeon).", "relaxation of the likeliest forms by B3LYP-D4 in C-PCM water, in PySCF, 3 runs (13 to 20 atoms): 118 to 466 s each on 8 vCPUs (AMD EPYC).", "a search by a learned potential (OrbMol-v2, with a cheap continuum), with single points and forces by B3LYP-D4 in C-PCM water in PySCF, 2 runs (19 to 20 atoms): 133 to 189 s each on 8 vCPUs (AMD EPYC, Intel Xeon).", "relaxation of the likeliest forms by B3LYP-D4 in C-PCM water, in PySCF, 2 runs (3 to 4 atoms): 17 to 23 s each on 4 vCPUs (AMD EPYC).", "vibrations by B3LYP-D4 in C-PCM water, in PySCF, 4 runs (3 to 14 atoms): 5 to 442 s each on 4 vCPUs (AMD EPYC).", "def2-TZVPD single points in PySCF, in four functionals in SMD water, and in ωB97M-V also in C-PCM and a vacuum, 10 runs (3 to 20 atoms): 11 to 441 s each on 4 vCPUs (AMD EPYC, Intel Xeon).", "vibrations by B3LYP-D4 in C-PCM water, in PySCF, 4 runs (16 to 20 atoms): 189 to 443 s each on 16 vCPUs (AMD EPYC).", "a search of outer waters by a learned potential (OrbMol-v2, with a cheap continuum), 12 runs (40 to 56 atoms): 514 to 1,226 s each on 32 vCPUs (AMD EPYC, Intel Xeon).", "relaxation with outer waters by B3LYP-D4 in C-PCM water, in PySCF, 12 runs (40 to 56 atoms): 252 to 1,403 s each on 16 vCPUs (AMD EPYC, Intel Xeon).", "def2-TZVPD single points in PySCF, in three functionals in SMD water, 9 runs (52 to 56 atoms): 682 to 1,225 s each on 16 vCPUs (AMD EPYC, Intel Xeon).", "vibrations with outer waters by B3LYP-D4 in C-PCM water, in PySCF, 17 runs (40 to 56 atoms): 763 to 3,293 s each on 32 vCPUs (AMD EPYC, Intel Xeon).", "def2-TZVPD single points in PySCF, in three functionals in SMD water, 3 runs (40 atoms): 663 to 699 s each on 8 vCPUs (AMD EPYC)."]}